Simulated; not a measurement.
{"property": "formation energy and charge levels of a defect in a 2D semiconductor or insulator", "host": "monolayer TiS₃ (ZrSe₃ type)", "formula": "TiS3", "defect": "C on an inner site of S", "symbol": "C_S(inner)", "series": ["Atoms on an inner site of S, in monolayer TiS₃, with what is put in changing", "Monolayers with C on the site of an anion, with the host changing"], "method": "Plane-wave PAW DFT in our DFT code, on a free-standing monolayer that repeats only in its plane, with no symmetry and no vibrations. r²SCAN+rVV10 made 96 rough relaxations in a cell of 64 sites at one k-point, from different sites, remade bonds, random moves and net spins, and from the lowest neutral shapes among 120 relaxations in a learned potential. The search had no starts from the learned potential PET-MAD. In 3,051 other cases its starts gave a neutral form over 0.1 eV (4% of a typical gap) below the other first starts' in 1.0%, and such a form of another defect in 2.4%. That test covered only neutral states. r²SCAN+rVV10 relaxed the lowest few at each charge in the main cell of 192 sites at Γ, and HSE06, which has no dispersion here, relaxed the lowest few of those, and each charge's shape at the next. r²SCAN+rVV10 also tried HSE06's lowest. rev-vdW-DF2 relaxed only r²SCAN+rVV10's lowest, or failing that HSE06's. Each of these three functionals has its own lattice, which is held. Forces were brought under 0.025 eV/Å. The charges from −2 to +2 were tried. The screened hybrid is a single point on HSE06's structure. It is r²SCAN with a share of exact exchange that follows the sheet's calculated screening, from 8% at short range to 100% at long range. Spin–orbit coupling is only in the values that name it, which are single points with any moment along the normal. Each listed charge's lowest state in the main cell was tested by our DFT code's search for lower electronic states. A charged cell is corrected to a lone defect by our own form of the dielectric-slab correction (after Komsa and others, Phys. Rev. X 4, 031044), with r²SCAN+rVV10's static polarisabilities and the far atoms' potentials.", "lab_check_and_known_error": "This kind missed its lab check for levels, sites and ionisation energies, and passed it for the type of doping. The levels were measured by tunnelling in Mo and W dichalcogenides on substrates, while these sheets are free, and are themselves uncertain by 0.1 to 0.35 eV. With spin–orbit shifts added, HSE06's one-electron levels missed 21 measured depths by 0.30 eV on average (14% of the gap, against a mark of 10%), mostly by being shallower, and ordered 87% of clearly different pairs rightly. Its charge transition levels missed 12 by 0.29 eV (15%), the screened hybrid's by 0.27 (14%), and both ordered only 55% rightly. HSE06 had the measured type of doping in 24 of 26 cases, and the site, shape or spin in 10 of 14, some of them measured on thicker crystals, and two hosts' ionisation energies missed by 3% on average. Before doubtful measurements were set aside those were 25 of 29, 10 of 15 and, for three hosts, 6%. No formation energy was checked against a measurement. In r²SCAN+rVV10, and mostly in Mo and W dichalcogenides, a cell about twice as large moved formation energies and levels by 0.02 eV on average (under 1% of the mean energy or gap), though a shallow carrier's can move by 0.2. In that functional VASP repeated 49 formation energies to 0.02 eV on average (0.7% of their mean size), and 99 levels to under 0.01 eV (0.3% of the gap). In 59 cases from across this kind, a search with three times the starts found an HSE06 state that was over 0.1 eV lower (4% of a typical gap) at 10 of 195 charges, by up to 0.85 eV, though at none in a Mo or W dichalcogenide.", "definitions": "A defect counts as named while its guests stay near their sites and no other atom leaves its own by most of a bond. Other defects of the same atoms, such as swaps, weren't searched in full. Charge transition levels are thermodynamic, between the lowest shapes and spins found at each charge, and include the weakly screened energy of charging a sheet in vacuum. Of the band gaps, only the screened hybrid's and G₀W₀'s have that energy too, so a level just beyond another method's edge (a negative depth) can be inside a free sheet's gap. The screened hybrid's depths can be a few tenths of an eV too large, as its gap is mostly wider than G₀W₀'s and lacks spin–orbit coupling. A substrate or a dielectric would narrow the gap, and make donors and acceptors shallower. A carrier spreads over the cell if its mean weight on the outer half of the atoms is over 60% of that on all. A charge that is only such a carrier isn't counted, and a method that doesn't hold a charge has no value for its levels. A defect that is positive at mid-gap acts as a donor, and one that is negative as an acceptor, while a neutral one may still be a deep trap. There two charges are given where a level lies within 0.1 eV, and a neutral defect's spread carrier counts as given up. The screening length is 2π times the in-plane polarisability. One-electron levels are Kohn–Sham eigenvalues above that method's valence band, aligned by the far atoms with no charge correction. They're among the ten bands on either side of the last filled one, less those that spread over the cell. Without spin or spin–orbit coupling each holds two electrons. HSE06's solid reservoirs have r²SCAN+rVV10's cells, which are scaled to its own minimum unless they hold layers, chains or molecules. In a limit that is rich in one of the host's elements, the monolayer sets the other's, and no further compound is considered. A method in which the monolayer is unstable against its elements has no such limits. Heights count from the bent sheet, and nearest atoms are in Å from the defect's middle, with z along the normal. Moments are Hirshfeld's. A small v is a vacancy.", "notes": ["In HSE06 and r²SCAN+rVV10 neutral C_S(inner) is metastable, since the same atoms are lower as another defect, which is described at the end. No barrier between them was calculated, and no other neutral value is of that form.", "In HSE06 the level to the charge -1 lies well inside the conduction band, and isn't listed.", "In HSE06 the level to the charge -2 lies well inside the conduction band, and isn't listed.", "In HSE06 the charge +2 is stable over less than 0.15 eV, which is within the method's error."], "host_values": {"lattice_constants_Å": {"HSE06": [3.395, 5.007], "r²SCAN+rVV10": [3.401, 5.007], "rev-vdW-DF2": [3.396, 4.993]}, "bonds_in_HSE06_Å": {"S–S": [2.03], "Ti–S": [2.44, 2.47, 2.66]}, "band_gap_eV": {"HSE06": 1.09, "screened hybrid": 1.51, "r²SCAN+rVV10": 0.52, "rev-vdW-DF2": 0.3, "r²SCAN+rVV10 with spin–orbit coupling": 0.52, "G₀W₀ from r²SCAN, on HSE06's structure": 1.37}, "valence_band_from_the_vacuum_eV": {"HSE06": -5.76, "screened hybrid": -6.03, "r²SCAN+rVV10": -5.59, "rev-vdW-DF2": -5.58, "r²SCAN+rVV10 with spin–orbit coupling": -5.59}, "static_screening_length_in_r²SCAN+rVV10_Å": 69.6, "formation_energy_eV_per_formula_unit": {"HSE06": -4.48, "r²SCAN+rVV10": -4.47, "rev-vdW-DF2": -4.16}}, "formation_energy_when_neutral_eV": {"caution": "Some of these results are doubtful; see the notes after them.", "from graphite and α-S": {"HSE06": 4.71, "r²SCAN+rVV10": 4.73, "rev-vdW-DF2": 4.53}, "on the two limits": "They are lower bounds, since a guest's own compounds with the host's elements may form first, which can raise them by several eV.", "Ti-rich, with C from graphite": {"HSE06": 3.22, "r²SCAN+rVV10": 3.24, "rev-vdW-DF2": 3.14}, "S-rich, with C from graphite": {"HSE06": 4.71, "r²SCAN+rVV10": 4.73, "rev-vdW-DF2": 4.53}, "notes_on_the_results": {"caution": ["At the charge 0 the same atoms were 0.5 eV lower as another defect, in HSE06, which isn't counted."]}}, "charge_with_the_Fermi_level_at_mid_gap": {"HSE06": "0", "screened hybrid": "0", "r²SCAN+rVV10": "0", "rev-vdW-DF2": "+1 or 0"}, "charges_stable_within_the_gap": {"HSE06": [2, 1, 0], "screened hybrid": [2, 1, 0]}, "charge_transition_levels": [{"transition": "(+2/+1)", "caution": "Some of these results are doubtful; see the notes after them.", "from_the_vacuum_eV": {"HSE06": -5.71, "screened hybrid": -5.72, "r²SCAN+rVV10": -5.92, "rev-vdW-DF2": -6.1, "r²SCAN+rVV10 with spin–orbit coupling": -5.92}, "above_the_valence_band_eV": {"HSE06": 0.05, "screened hybrid": 0.31, "r²SCAN+rVV10": -0.33, "rev-vdW-DF2": -0.52, "r²SCAN+rVV10 with spin–orbit coupling": -0.33}, "below_the_conduction_band_eV": {"HSE06": 1.04, "screened hybrid": 1.2, "r²SCAN+rVV10": 0.85, "rev-vdW-DF2": 0.82, "r²SCAN+rVV10 with spin–orbit coupling": 0.85}, "notes_on_the_results": {"caution": ["The defect overlaps its images, so this value depends on the cell's size. In r²SCAN+rVV10 it moves by +0.14 eV from Γ to the zone's boundary."]}}, {"transition": "(+1/0)", "caution": "Some of these results are doubtful; see the notes after them.", "from_the_vacuum_eV": {"HSE06": -5.43, "screened hybrid": -5.56, "r²SCAN+rVV10": -5.49, "rev-vdW-DF2": -5.52, "r²SCAN+rVV10 with spin–orbit coupling": -5.49}, "above_the_valence_band_eV": {"HSE06": 0.34, "screened hybrid": 0.47, "r²SCAN+rVV10": 0.1, "rev-vdW-DF2": 0.05, "r²SCAN+rVV10 with spin–orbit coupling": 0.1}, "below_the_conduction_band_eV": {"HSE06": 0.75, "screened hybrid": 1.04, "r²SCAN+rVV10": 0.42, "rev-vdW-DF2": 0.24, "r²SCAN+rVV10 with spin–orbit coupling": 0.42}, "notes_on_the_results": {"caution": ["The defect overlaps its images, so this value depends on the cell's size. In r²SCAN+rVV10 it moves by -0.17 eV from Γ to the zone's boundary. At the charge 0 the same atoms were 0.5 eV lower as another defect, in HSE06, which isn't counted."]}}], "agreement_of_the_methods": "HSE06, r²SCAN+rVV10 and rev-vdW-DF2 agree on the sign of the formation energy from the elements, and span 0.20 eV, or 4% of the largest. HSE06, screened hybrid, r²SCAN+rVV10 and rev-vdW-DF2 agree on its charge at mid-gap, though a level lies close to there. From the vacuum, the 4 functionals' (+2/+1) levels span 0.39 eV, or 36% of HSE06's gap. From the vacuum, the 4 functionals' (+1/0) levels span 0.13 eV, or 12% of HSE06's gap.", "states": [{"charge": 2, "method": "HSE06", "net_spin_μB": 0, "structure": "One C lies 0.08 Å from the sheet's middle plane, in a hollow, with 2 S at 1.83 Å and 3 Ti at 2.03 and 2.55 (×2) Å. A site of S is empty, and around it Ti–Ti is 3.37 Å, against 3.40 Å in the perfect sheet.", "Bader_charges_e": ["C -0.82"], "one_electron_levels_in_the_gap_eV": {"HSE06": ["0.97: empty, 69% on Ti, 31% on S"], "r²SCAN+rVV10 with spin–orbit coupling": ["0.40 (×2): empty"]}, "charge_correction_eV": 2.76, "nearest_atoms": ["C 0.00 -0.75 -0.06", "S -1.52 -1.69 -0.48", "S 1.52 -1.69 -0.48", "Ti 0.00 -1.96 1.57", "Ti 1.68 0.66 -1.35", "Ti -1.68 0.66 -1.35", "Ti 0.00 3.48 1.37", "S 1.64 3.18 -0.37", "S -1.64 3.18 -0.37", "S 0.00 -0.19 -3.10", "S 0.00 1.78 -2.63", "S 1.63 2.27 2.78", "S -1.63 2.27 2.77", "S 1.67 -0.75 2.83", "S -1.67 -0.75 2.83", "S 3.31 0.73 0.46", "S -3.31 0.73 0.46", "S 0.00 -4.30 0.45", "S 0.00 -3.31 -2.83"]}, {"charge": 1, "method": "HSE06", "net_spin_μB": 1, "structure": "One C lies 0.07 Å from the sheet's middle plane, in a hollow, with 2 S at 1.85 Å and 3 Ti at 2.03 and 2.54 (×2) Å. A site of S is empty, and around it Ti–Ti is 3.30 Å, against 3.40 Å in the perfect sheet.", "largest_moments_μB": ["Ti 0.79", "Ti 0.05"], "Bader_charges_e": ["C -0.80"], "one_electron_levels_in_the_gap_eV": {"HSE06": ["0.21: up, filled, 74% on Ti, 25% on S"], "r²SCAN+rVV10 with spin–orbit coupling": ["0.40: filled"]}, "charge_correction_eV": 0.68, "nearest_atoms": ["C 0.00 -0.75 -0.07", "S -1.52 -1.73 -0.45", "S 1.53 -1.72 -0.48", "Ti -0.01 -1.98 1.55", "Ti -1.65 0.65 -1.38", "Ti 1.65 0.64 -1.40", "Ti -0.02 3.49 1.35", "S 1.62 3.18 -0.39", "S -1.64 3.22 -0.37", "S 0.07 -0.22 -3.15", "S 1.61 2.26 2.75", "S -1.64 2.26 2.75", "S -1.65 -0.74 2.83", "S 1.66 -0.75 2.82", "S 3.29 0.72 0.43", "S 0.03 1.76 -2.73", "S -3.37 0.73 0.46", "S 0.01 -4.32 0.46", "S 0.00 -3.31 -2.83"], "next_states_found": [{"higher_by_eV": {"HSE06": 0.13}, "net_spin_μB": 1, "structure": "One C lies 0.41 Å inwards and 1.09 Å sideways from a site of S, with 1 S at 1.81 Å and 3 Ti at 2.11, 2.13 and 2.55 Å. From it, that site's other neighbours are 1 Ti at 4.00 Å."}]}, {"charge": 0, "method": "HSE06", "net_spin_μB": 0, "structure": "One C lies 0.49 Å inwards and 1.02 Å sideways from a site of S, with 1 S at 1.82 Å and 3 Ti at 2.06 (×2) and 2.17 Å. From it, that site's other neighbours are 1 Ti at 3.94 Å. Of the host's atoms, these have drawn together: Ti–Ti from 4.02 to 3.40 Å. Of the host's atoms, these have drawn apart: S–Ti from 2.47 to 3.53 Å.", "Bader_charges_e": ["C -1.11"], "one_electron_levels_in_the_gap_eV": {"HSE06": [], "r²SCAN+rVV10 with spin–orbit coupling": []}, "nearest_atoms": ["C 0.23 0.46 -0.05", "S 1.37 1.83 -0.42", "Ti -1.52 -0.12 -0.98", "Ti 1.50 -0.49 -1.36", "Ti -0.28 2.08 1.30", "S -2.01 2.22 -0.44", "Ti -0.20 -3.19 1.37", "S -1.82 -2.87 -0.35", "S -0.04 0.55 -3.04", "S 1.46 -2.98 -0.38", "S 1.39 1.01 2.83", "S -1.94 0.98 2.68", "S 3.21 -0.52 0.44", "S 1.45 -1.96 2.72", "S -0.37 -1.40 -2.64", "S -1.81 -2.00 2.83", "S -3.54 -0.42 0.45", "Ti 3.17 1.95 1.36"], "next_states_found": [{"higher_by_eV": {"HSE06": 0.05}, "net_spin_μB": 0, "structure": "One C lies 0.48 Å inwards and 1.00 Å sideways from a site of S, with 1 S at 1.85 Å and 3 Ti at 1.99, 2.17 and 2.35 Å. From it, that site's other neighbours are 1 Ti at 3.95 Å."}, {"higher_by_eV": {"HSE06": 0.56}, "net_spin_μB": 0, "structure": "One C lies 0.09 Å from the sheet's middle plane, in a hollow, with 2 S at 1.85 Å and 3 Ti at 2.03 and 2.52 (×2) Å. A site of S is empty, and around it Ti–Ti is 3.33 Å, against 3.40 Å in the perfect sheet."}]}], "lowest_neutral_shapes_of_the_search": [{"method": "r²SCAN+rVV10, roughly, in the small cell", "above_the_lowest_eV": 0.0, "net_spin_μB": 0, "structure": "One C lies 0.49 Å inwards and 1.00 Å sideways from a site of S, with 1 S at 1.84 Å and 3 Ti at 2.08 (×2) and 2.20 Å. From it, that site's other neighbours are 1 Ti at 3.90 Å. Of the host's atoms, these have drawn together: Ti–Ti from 4.03 to 3.45 Å. Of the host's atoms, these have drawn apart: S–Ti from 2.49 to 3.44 Å."}, {"method": "r²SCAN+rVV10, roughly, in the small cell", "above_the_lowest_eV": 0.04, "net_spin_μB": 0, "structure": "One C lies 0.48 Å inwards and 0.98 Å sideways from a site of S, with 1 S at 1.87 Å and 3 Ti at 2.01, 2.19 and 2.35 Å. From it, that site's other neighbours are 1 Ti at 3.89 Å."}, {"method": "r²SCAN+rVV10, roughly, in the small cell", "above_the_lowest_eV": 0.35, "net_spin_μB": 0, "structure": "One S lies 0.94 Å inwards and 0.81 Å sideways from a site of S, with 1 C at 1.79 Å and 2 Ti at 2.31 and 2.60 Å. From it, that site's other neighbours are 1 S at 2.92 Å. One C lies 0.25 Å inwards and 1.04 Å sideways from a site of S, with 2 S at 1.79 and 1.90 Å and 3 Ti at 2.15, 2.29 and 2.68 Å. From it, that site's other neighbours are 1 Ti at 3.85 Å. Those two sites are 3.29 Å apart."}], "the_same_neutral_atoms_as_another_defect": {"lower_by_eV": {"HSE06": 0.54, "r²SCAN+rVV10": 0.64}, "method": "HSE06", "net_spin_μB": 0, "structure": "One C lies 0.30 Å from the sheet's middle plane, in a hollow, with 2 S at 1.68 and 1.83 Å and 3 Ti at 1.92, 2.33 and 2.82 Å. A site of S is empty, and around it S–Ti is 2.23 and 2.39 Å, against 2.47 Å in the perfect sheet. Of the host's atoms, these have drawn apart: S–Ti from 2.66 to 3.12 Å and S–Ti from 2.44 to 3.44 Å."}, "run_times": ["r²SCAN+rVV10 single point in our DFT code (64 atoms): 19 s on 4 vCPUs (AMD EPYC).", "r²SCAN+rVV10 rough relaxations of the search, up to eight in turn, in our DFT code, 18 runs (64 atoms): 57 to 903 s each on 4 vCPUs (AMD EPYC 9755).", "relaxations with a learned potential, and not DFT (64 atoms): 11 s on one shared H100.", "r²SCAN+rVV10 single point in our DFT code, 6 runs (192 atoms): 58 to 250 s each on 16 vCPUs (AMD EPYC, AMD EPYC 9755).", "r²SCAN+rVV10 relaxation in our DFT code, 20 runs (192 atoms): 191 to 845 s each on 16 vCPUs (AMD EPYC 9755, Intel Xeon 6975P-C, Intel Xeon Platinum 8488C).", "HSE06 single point in our DFT code (192 atoms): 14 s on one H200.", "HSE06 relaxation in our DFT code, 15 runs (192 atoms): 14 to 60 s each on one H100.", "r²SCAN+rVV10 search for a lower electronic state in our DFT code, 6 runs (192 atoms): 611 to 1,249 s each on 16 vCPUs (AMD EPYC 9755, Intel Xeon 6975P-C).", "HSE06 search for a lower electronic state in our DFT code, 6 runs (192 atoms): 52 to 93 s each on one H100.", "screened hybrid single point in our DFT code (192 atoms): 42 s on one H200.", "screened hybrid single point with a search for a lower electronic state in our DFT code, 4 runs (192 atoms): 57 to 160 s each on one H100.", "rev-vdW-DF2 single point in our DFT code (192 atoms): 39 s on 16 vCPUs (AMD EPYC).", "rev-vdW-DF2 relaxation with a search for a lower electronic state in our DFT code, 4 runs (192 atoms): 182 to 379 s each on 16 vCPUs (AMD EPYC 9755, Intel Xeon 6975P-C).", "r²SCAN+rVV10 spin–orbit single point in our DFT code (192 atoms): 20 s on one H200.", "r²SCAN+rVV10 spin–orbit single point with a search for a lower electronic state in our DFT code, 4 runs (192 atoms): 28 to 54 s each on one H100."]}